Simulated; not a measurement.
{"property": "hyperfine couplings of a paramagnetic defect, as ESR and ENDOR would see them", "host": "α-quartz SiO₂", "formula": "SiO2", "defect": "Sn on a site of Si next to an interstitial O", "symbol": "Sn_Si–O_i", "charge": 2, "spin_S": "1", "method": "Every coupling is calculated by DFT, and not measured, in the plane-wave PAW program VASP 6.6.1 (a patched build), with the tensors as in Szász, Hornos, Marsman and Gali (Phys. Rev. B 88, 075202). Each is under its method's name: the screened hybrid HSE06; DD-PBE0, an unscreened hybrid with a share of 1/ε∞ = 0.417 of exact exchange (with ε∞ from r²SCAN in our DFT code); the meta-GGA r²SCAN; or the GGA PBEsol. With less exact exchange a trapped carrier tends to spread further. The cell has 144 sites, on r²SCAN's lattice from our DFT code, with the Γ point alone, a cutoff of 400 eV and the PAW files O, Si_GW and Sn_d_GW. The starting structure and the spin came from an earlier search over sites, shapes and spins, in r²SCAN and HSE06 in our DFT code. HSE06 relaxed it at that spin, aiming at forces under 0.05 eV/Å. Each method was then made self-consistent at that one structure and spin, from HSE06's orbitals. The contact term includes VASP's perturbative term for the core's polarisation at O, which VASP finds with a GGA's potential in every method. It leaves out the frozen core's polarisation at Si and Sn. The calculation is scalar-relativistic, with no spin–orbit coupling, and so has no g shift and no orbital term. It has no vibrations either. Nuclear spins, moments and abundances are from EasySpin's table, after Stone (IAEA INDC(NDS)-0658 and 0650).", "lab_check": "For nuclei other than transition-metal guests' own, the method passed its check against 73 measured couplings of 45 centres: HSE06's median error in a coupling's size was 7%, with 65 within 30%. DD-PBE0's was 7%, r²SCAN's 10% and PBEsol's 19%. HSE06's median error in 16 measured quadrupole couplings' sizes was 8%, and 58 of 71 centres had the point group of their source's model. Signs weren't checked, and many of the measured values were read from abstracts or from others' tables. Another 8 measured centres have no finished calculation.", "known_error": "In tests in HSE06 on a few centres, the largest coupling of the atom with the most spin changed by up to 7% in a cell twice as large (5 centres, in SiC, AlN, Si₃N₄ and HfO₂), by up to 3% with a higher cutoff and finer grids (9 centres), and by under 1% when relaxed further (10). In the first two of those tests, weaker couplings changed by up to 11% and 6%. All of those were at the Γ point. For five more centres in smaller cells of InGaZnO₄, In₂O₃ and ZnO, three of them at a mean-value point, the higher cutoff and finer grids changed none by over 4%. In narrower gaps the spin reaches further, and the errors are larger: for Se⁺ in Si, in PBEsol, 512 sites on a mesh changed the nearest Si's coupling by about 20%, and a weaker one by over a factor of two. Each PAW file was tested on a few small radicals or free ions, against all-electron X2C in PySCF in the same functional, with the coupling's operator by our own code. Each isotope below has VASP's error in a for the worst test with s-like spin, and for the worst with pure p or d spin, whose a comes from polarisation alone, where there was such a test. Those errors are percentages of the all-electron HSE06 value, and a positive one lies on the side away from zero. With p or d spin, much of r²SCAN's and PBEsol's difference from HSE06 in a is this error in the core's treatment, so b and the atoms' spins compare the functionals more fairly. The field gradients weren't tested in that way. Quadrupole couplings of B, Zn, Ga, Ge and In may be somewhat off. Searching 61 defects again, with three times the random moves, found a lower state at 7 of their 183 stable charges (4%).", "definitions": "Couplings are for H = S·A·I, with the state's whole spin S, and include the sign of the isotope's magnetic moment. The isotropic part a is the contact term. The axial part b is half of the dipolar principal value of largest size, so an axial tensor has a + 2b along its axis and a − b across it. At g = 2, 28.0 MHz splits a line by 1 mT. Vzz is the electric field gradient's principal value of largest size, and η is |Vxx − Vyy|/|Vzz|. In the methods other than HSE06, b and Vzz are from the principal values whose axes lie nearest to HSE06's. An atom's spin is the net spin, in electrons, of all the space that is nearer to it than to any other atom, so a vacancy's is shared among its neighbours. The parts by angular momentum are those within its PAW sphere, which misses much of a diffuse orbital and can take in some of a neighbour's. Places are in Å from the defect's middle. They and the axes are in the Cartesian frame of the primitive cell below. A small v is a vacancy.", "structure_in_HSE06": {"in_words": "One Sn lies between the sites, with 5 O at 1.88 to 2.39 Å. One O lies between the sites, with 1 O at 1.22 Å. A 4-fold site of Si is empty, 1.54 Å from the Sn and 1.97 Å from the O. Those two atoms are 3.42 Å apart. A host's atom between the sites, with an empty site beside it, has sometimes just swung aside, with its bonds whole.", "atoms_as_element_x_y_z_spin": ["Sn 0.45 1.32 0.87 0.00", "O -0.74 -1.37 -0.88 1.18", "O 0.42 -1.14 -1.19 0.71", "O -0.68 -0.15 1.43 0.02", "O -0.12 1.73 -0.88 0.00", "O 2.12 0.45 0.70 0.01", "O -0.37 2.61 2.33 0.00"]}, "spin_on_all_atoms_by_element": {"HSE06": {"O": 1.98, "Si": 0.02, "Sn": 0.0}, "DD-PBE0": {"O": 1.98, "Si": 0.02, "Sn": 0.0}, "r²SCAN": {"O": 1.98, "Si": 0.02, "Sn": 0.0}, "PBEsol": {"O": 1.98, "Si": 0.03, "Sn": 0.0}}, "isotopes": {"¹⁷O": {"I": "5/2", "γ/2π_MHz/T": -5.774, "Q_barn": -0.0256, "natural_abundance_percent": 0.038, "tests_on_radicals": {"with s-like spin": {"all_electron_a_in_HSE06_MHz": -275, "VASP's_error_percent": {"HSE06": 3, "r²SCAN": 15, "PBEsol": 6}}, "with pure p spin": {"all_electron_a_in_HSE06_MHz": -58.8, "VASP's_error_percent": {"HSE06": 5, "r²SCAN": 69, "PBEsol": 19}}, "VASP's_error_in_b_in_HSE06_percent": 2}}, "¹¹⁹Sn": {"I": "1/2", "γ/2π_MHz/T": -15.966, "natural_abundance_percent": 8.59, "tests_on_radicals": {"with s-like spin": {"all_electron_a_in_HSE06_MHz": -4108, "VASP's_error_percent": {"HSE06": -2, "r²SCAN": -3, "PBEsol": 4}}, "with pure p spin": {"all_electron_a_in_HSE06_MHz": -1134, "VASP's_error_percent": {"HSE06": -9, "r²SCAN": -22, "PBEsol": 8}}, "VASP's_error_in_b_in_HSE06_percent": 0}}, "²⁹Si": {"I": "1/2", "γ/2π_MHz/T": -8.465, "natural_abundance_percent": 4.6832, "tests_on_radicals": {"with s-like spin": {"all_electron_a_in_HSE06_MHz": -416, "VASP's_error_percent": {"HSE06": 1, "r²SCAN": -5, "PBEsol": 2}}, "with pure p spin": {"all_electron_a_in_HSE06_MHz": -145, "VASP's_error_percent": {"HSE06": 3, "r²SCAN": -15, "PBEsol": 8}}, "VASP's_error_in_b_in_HSE06_percent": -1}}}, "about_the_shells": "No symmetry was imposed on the runs. The approximate point group has those of the crystal's operations that keep the nearby atoms within 0.07 Å (0.2 Å in a flexible network, if its bonds match), and the main spins and their couplings within 15%, in HSE06 or on a mesh if one was run. Spins and tensors are averaged over it, since the supercell and its k-point often have less symmetry than the defect. Where they split like nuclei by more than that, the group found is too low. A shell is the nuclei of one element that lie about as far from the defect's middle and whose principal values match within about 5% of the largest, by symmetry or by chance. Its values are their mean, and its place, neighbours and axis are those of one of them. Only the defect's own atoms, those with the most spin and the most strongly coupled are given, and none that lies nearly as close to the defect's image in the next cell. The values are for one frozen structure, whose spin can be gathered on fewer atoms than ESR finds. A real centre that hops or tunnels between like distortions shows their average, and one on another of the host's sites may differ.", "approximate_point_group": "C1", "shells": [{"nucleus": "¹⁷O", "count": 1, "role": "the defect's own and the one with the most spin in HSE06", "place_Å": "-0.74 -1.37 -0.88", "neighbours": "1 O at 1.22 Å", "spin_on_each_atom": {"HSE06": 1.179, "DD-PBE0": 1.221, "r²SCAN": 1.137, "PBEsol": 1.085}, "spin_in_its_sphere_in_HSE06": {"s": 0.016, "p": 1.004}, "isotropic_a_MHz": {"HSE06": -39.3, "DD-PBE0": -57.0, "r²SCAN": -60.6}, "core's_part_of_a_in_HSE06_MHz": 91.6, "axial_b_MHz": {"HSE06": 56.2, "DD-PBE0": 58.9, "r²SCAN": 54.4, "PBEsol": 49.8}, "principal_values_in_HSE06_MHz": [-104, -87.6, 73.2], "axis_of_b_in_HSE06": "0.95 0.13 -0.27", "quadrupole_coupling_eQVzz/h_MHz": {"HSE06": -8.05, "DD-PBE0": -7.52, "r²SCAN": -8.74, "PBEsol": -8.98}, "η_in_HSE06": 0.36}, {"nucleus": "¹¹⁹Sn", "count": 1, "role": "the defect's own", "place_Å": "0.45 1.32 0.87", "from_the_nearest_atom_with_the_most_spin_Å": 3.42, "neighbours": "5 O at 1.88 to 2.39 Å", "spin_on_each_atom": {"HSE06": 0.0, "DD-PBE0": 0.0, "r²SCAN": 0.0, "PBEsol": 0.0}, "isotropic_a_MHz": {"HSE06": 6.79, "DD-PBE0": 5.03, "r²SCAN": 12.6, "PBEsol": 12.5}, "axial_b_MHz": {"HSE06": -0.72, "DD-PBE0": -0.79, "r²SCAN": -0.7, "PBEsol": -0.64}, "principal_values_in_HSE06_MHz": [7.59, 7.44, 5.35], "axis_of_b_in_HSE06": "0.16 0.77 0.61"}, {"nucleus": "¹⁷O", "count": 1, "place_Å": "0.42 -1.14 -1.19", "from_the_nearest_atom_with_the_most_spin_Å": 1.22, "neighbours": "1 O at 1.22 Å and 1 Si at 1.92 Å", "spin_on_each_atom": {"HSE06": 0.708, "DD-PBE0": 0.7, "r²SCAN": 0.696, "PBEsol": 0.683}, "spin_in_its_sphere_in_HSE06": {"s": 0.014, "p": 0.573}, "isotropic_a_MHz": {"HSE06": -43.2, "DD-PBE0": -54.3, "r²SCAN": -55.9, "PBEsol": -25.3}, "core's_part_of_a_in_HSE06_MHz": 53.2, "axial_b_MHz": {"HSE06": 33.4, "DD-PBE0": 34.0, "r²SCAN": 32.8, "PBEsol": 30.6}, "principal_values_in_HSE06_MHz": [-93.5, -59.6, 23.6], "axis_of_b_in_HSE06": "0.95 0.06 -0.29", "quadrupole_coupling_eQVzz/h_MHz": {"HSE06": -10.1, "DD-PBE0": -10.4, "r²SCAN": -10.2, "PBEsol": -9.66}, "η_in_HSE06": 0.21}, {"nucleus": "²⁹Si", "count": 1, "place_Å": "1.57 -2.48 -1.94", "from_the_nearest_atom_with_the_most_spin_Å": 2.77, "neighbours": "4 O at 1.56 to 1.92 Å", "spin_on_each_atom": {"HSE06": 0.02, "DD-PBE0": 0.018, "r²SCAN": 0.02, "PBEsol": 0.024}, "spin_in_its_sphere_in_HSE06": {"s": 0.002, "p": 0.008, "d": 0.007}, "isotropic_a_MHz": {"HSE06": -8.78, "DD-PBE0": -7.53, "r²SCAN": -10.1}, "axial_b_MHz": {"HSE06": -2.73, "DD-PBE0": -2.65, "r²SCAN": -2.62, "PBEsol": -2.75}, "principal_values_in_HSE06_MHz": [-14.2, -6.14, -5.96], "axis_of_b_in_HSE06": "0.68 -0.62 -0.39"}, {"nucleus": "¹⁷O", "count": 1, "place_Å": "-0.68 -0.15 1.43", "from_the_nearest_atom_with_the_most_spin_Å": 2.61, "neighbours": "1 Si at 1.62 Å and 1 Sn at 1.94 Å", "spin_on_each_atom": {"HSE06": 0.022, "DD-PBE0": 0.014, "r²SCAN": 0.035, "PBEsol": 0.046}, "spin_in_its_sphere_in_HSE06": {"s": 0.001, "p": 0.019}, "isotropic_a_MHz": {"HSE06": -2.72, "DD-PBE0": -2.34, "r²SCAN": -4.11, "PBEsol": -3.25}, "core's_part_of_a_in_HSE06_MHz": 1.59, "axial_b_MHz": {"HSE06": -2.26, "DD-PBE0": -1.69, "r²SCAN": -3.28, "PBEsol": -3.89}, "principal_values_in_HSE06_MHz": [-7.25, -0.5, -0.41], "axis_of_b_in_HSE06": "0.12 0.45 0.88", "quadrupole_coupling_eQVzz/h_MHz": {"HSE06": -5.88, "DD-PBE0": -5.98, "r²SCAN": -5.52, "PBEsol": -5.52}, "η_in_HSE06": 0.45}, {"nucleus": "¹⁷O", "count": 1, "place_Å": "2.35 -2.84 -0.63", "from_the_nearest_atom_with_the_most_spin_Å": 3.43, "neighbours": "2 Si at 1.57 to 1.65 Å", "spin_on_each_atom": {"HSE06": 0.016, "DD-PBE0": 0.012, "r²SCAN": 0.02, "PBEsol": 0.025}, "spin_in_its_sphere_in_HSE06": {"s": 0.001, "p": 0.014}, "isotropic_a_MHz": {"HSE06": -3.83, "DD-PBE0": -3.55, "r²SCAN": -4.63, "PBEsol": -4.11}, "core's_part_of_a_in_HSE06_MHz": 1.09, "axial_b_MHz": {"HSE06": -1.62, "DD-PBE0": -1.35, "r²SCAN": -1.96, "PBEsol": -2.15}, "principal_values_in_HSE06_MHz": [-7.07, -2.31, -2.12], "axis_of_b_in_HSE06": "0.85 -0.53 -0.07", "quadrupole_coupling_eQVzz/h_MHz": {"HSE06": -5.05, "DD-PBE0": -5.16, "r²SCAN": -4.76, "PBEsol": -4.72}, "η_in_HSE06": 0.33}, {"nucleus": "¹⁷O", "count": 1, "place_Å": "-2.70 -1.59 -2.89", "from_the_nearest_atom_with_the_most_spin_Å": 2.82, "neighbours": "2 Si at 1.61 to 1.62 Å", "spin_on_each_atom": {"HSE06": 0.01, "DD-PBE0": 0.007, "r²SCAN": 0.016, "PBEsol": 0.02}, "spin_in_its_sphere_in_HSE06": {"p": 0.009}, "isotropic_a_MHz": {"HSE06": -1.04, "DD-PBE0": -1.03, "r²SCAN": -1.61, "PBEsol": -0.94}, "core's_part_of_a_in_HSE06_MHz": 0.77, "axial_b_MHz": {"HSE06": -1.25, "DD-PBE0": -1.01, "r²SCAN": -1.67, "PBEsol": -1.88}, "principal_values_in_HSE06_MHz": [-3.54, 0.24, 0.17], "axis_of_b_in_HSE06": "0.75 0.06 0.66", "quadrupole_coupling_eQVzz/h_MHz": {"HSE06": -5.37, "DD-PBE0": -5.48, "r²SCAN": -5.11, "PBEsol": -5.06}, "η_in_HSE06": 0.15}, {"nucleus": "¹⁷O", "count": 1, "place_Å": "-2.80 -2.91 -0.64", "from_the_nearest_atom_with_the_most_spin_Å": 2.59, "neighbours": "2 Si at 1.61 to 1.62 Å", "spin_on_each_atom": {"HSE06": 0.01, "DD-PBE0": 0.006, "r²SCAN": 0.016, "PBEsol": 0.022}, "spin_in_its_sphere_in_HSE06": {"p": 0.008}, "isotropic_a_MHz": {"HSE06": -0.89, "DD-PBE0": -0.77, "r²SCAN": -1.23, "PBEsol": -0.88}, "core's_part_of_a_in_HSE06_MHz": 0.69, "axial_b_MHz": {"HSE06": -1.22, "DD-PBE0": -0.96, "r²SCAN": -1.72, "PBEsol": -2.08}, "principal_values_in_HSE06_MHz": [-3.34, 0.36, 0.29], "axis_of_b_in_HSE06": "0.89 0.40 -0.22", "quadrupole_coupling_eQVzz/h_MHz": {"HSE06": -5.45, "DD-PBE0": -5.57, "r²SCAN": -5.15, "PBEsol": -5.09}, "η_in_HSE06": 0.14}], "zero_field_splitting": {"about": "It's for H = D(Sz² − S(S+1)/3) + E(Sx² − Sy²), and has only the electrons' magnetic dipole interaction, in one spin-polarised determinant. That leaves out spin–orbit coupling, which matters beside heavier atoms, or where two spins share one atom or a diatomic. It isn't corrected for spin contamination, which can change it by tens of per cent. A D or an E under about 150 MHz can be wholly the supercell's, and where E is near D/3, D's sign means little. Unless symmetry makes it zero, a small E beside a large D is rough, and is given only as a bound. It missed its check against 8 measured centres in diamond, SiC and h-BN: HSE06's median error in D's size was 42%, with 6 too large, and PBEsol's was 23%.", "D_MHz": {"HSE06": 59592, "DD-PBE0": 64703, "r²SCAN": 57047, "PBEsol": 47553}, "size_of_E_MHz": {"HSE06": "under 540", "DD-PBE0": "under 690", "r²SCAN": "under 480", "PBEsol": "under 450"}, "axis_in_HSE06": "0.96 0.11 -0.27"}, "agreement_between_methods": {"about": "Each is against HSE06. The overlap is 1 − Σ|s − s′|/Σ(|s| + |s′|) over all atoms, and is 1 where their spins are the same. The counts and the mean are over the shells above that have a principal value of 5 MHz or more in HSE06, and the mean is of the changes' sizes, in the principal value whose axis lies nearest to that of HSE06's largest.", "DD-PBE0": {"overlap_of_the_atoms'_spins": 0.98, "shells_with_the_same_sign_of_a": "6 of 6", "same_strongest_shell": true, "mean_change_in_the_largest_principal_value_percent": 17}, "r²SCAN": {"overlap_of_the_atoms'_spins": 0.97, "shells_with_the_same_sign_of_a": "6 of 6", "same_strongest_shell": true, "mean_change_in_the_largest_principal_value_percent": 30}, "PBEsol": {"overlap_of_the_atoms'_spins": 0.94, "shells_with_the_same_sign_of_a": "6 of 6", "same_strongest_shell": true, "mean_change_in_the_largest_principal_value_percent": 40}}, "host_crystal": {"space_group": "P3_221", "primitive_cell_Å": ["4.9192 0.0000 0.0000", "-2.4596 4.2602 0.0000", "0.0000 0.0000 5.4160"], "supercell_matrix": [[-2, 1, 0], [-2, -3, 0], [2, 1, 2]], "nearest_image_Å": 13}, "run_times": ["a rough start in PBEsol or PBEsol+U, an HSE06 relaxation, and the couplings in HSE06 and then in the three other methods, in VASP (145 atoms): 8,511 s on 16 vCPUs (Intel Xeon)."]}